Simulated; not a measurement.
{"property": "charge levels of a point defect", "host": "monoclinic ZrO₂", "formula": "ZrO2", "space_group": "P2_1/c", "defect": "an interstitial H", "symbol": "H_i", "method": "The defects' values and the gaps are calculated by DFT, and not measured. The main ones are the hybrid HSE06's, with PBE0's and r²SCAN's beside them where those were obtained. The program is the DFT code, a plane-wave PAW code, at 420 eV, with one mean-value k-point in each supercell. In every functional the cell is held at r²SCAN's lattice, and the host's sites and the distances between them are r²SCAN's. At each charge r²SCAN relaxed many starts in the small cell (sites, bonds made or broken, spins and random moves), and the best of those in the main cell. HSE06 then relaxed the best few at the charges that might be stable, with further starts where a carrier might settle on one atom. PBE0, whose gap is wider, relaxed HSE06's lowest states again. Charged cells have Kumagai and Oba's correction (Phys. Rev. B 89, 195205), by our own code, with the static permittivity. Band edges are the perfect crystal's in the same functional, a hybrid's from a coarse mesh plus r²SCAN's change to a fine one, and they aren't shifted to the measured gap. As a check of the size, r²SCAN's lowest structures were relaxed again in the large cell. There is no spin–orbit coupling, dispersion term or vibrational energy. Each run's spin is collinear and fixed. Open shells with no net spin were tried only on dangling bonds in a covalent crystal, or where some moments had turned over by themselves. Holes on separate anions were mostly tried only with parallel spins, so their net spin is undecided.", "known_error": "Against 60 measured levels of pairs, most of them in Si and none a deep one in an oxide, this method's HSE06 missed by 0.09 eV on average and by at most 0.42, so close levels or spins may be in the wrong order, and 14 of the 60 came out metastable or at or beyond a band's edge. Against 18 measured binding energies HSE06 missed by 0.21 eV on average and by at most 0.74, nearly always binding too strongly. Other functionals' values weren't checked against measurements. Levels in wide-gap oxides and nitrides are probably less sure, since they move with the share of exact exchange. The large cell moved about 95% of r²SCAN's levels and bindings by 0.09 eV or less, though it tends to move a layered host's further. Searching 61 defects again, with three times the random moves, found a lower state in HSE06 for 5 of them, by 0.2 to 0.5 eV, and at 7 of 183 stable charges.", "definitions": "Each charge has the lowest sites, shape and spin that were found for it, so a level may join states on unlike sites. Levels are thermodynamic. Stable charges, structures and unlabelled values are HSE06's. A level at or just beyond an edge is of a localised state, and may lie inside the real gap, above all where HSE06's is too narrow. Another functional's values are for the same charges, from its own valence band, and may lie outside its own gap. They're left out where no such state was obtained in it, or its lowest isn't counted. A state isn't counted if a carrier has over 30% of its weight spread on the far half of the atoms, so shallow, hydrogen-like levels are missing, and such a donor or acceptor shows as charged across the gap. Nor is one in which the host breaks down at an extreme charge, by joining its anions with more holes than the parts bring or by further atoms leaving their sites, though most that have a milder charge's shape do count, as do most pairs with v_O at +2. Such states weren't searched in full. A state's energy is its cell's less the perfect cell's, with its electrons exchanged at the valence band's top and no reservoir for its atoms. Its nearest atoms are in Å from its middle. An atom's moment is the spin in its share of the cell, which can be a neighbour's dangling bond's. A small v is a vacancy.", "band_gap_eV": {"HSE06": 5.21, "PBE0": 5.97, "r2SCAN": 4.16}, "stable_charges_in_HSE06": [1, -1], "charge_transition_levels": [{"transition": "(+1/-1)", "above_valence_band_eV": {"HSE06": 4.0, "PBE0": 4.39, "r2SCAN": 3.23, "r2SCAN_in_the_large_cell": 3.23}, "below_conduction_band_in_HSE06_eV": 1.21}], "levels_of_metastable_charges_between": [{"transition": "(+1/0)", "above_valence_band_eV": {"HSE06": 5.01}, "below_conduction_band_in_HSE06_eV": 0.2}, {"transition": "(0/-1)", "above_valence_band_eV": {"HSE06": 2.99}, "below_conduction_band_in_HSE06_eV": 2.22}], "states": [{"method": "HSE06", "charge": 1, "stable_for_fermi_levels_eV": [0.0, 4.0], "net_spin_μB": 0, "structure": "One H lies between the sites, with 1 O at 0.97 Å.", "energy_eV": {"HSE06": -18.632}, "of_which_Kumagai_Oba_correction_eV": 0.088, "nearest_atoms": ["H 0.00 0.00 0.00", "O -0.36 0.76 0.48", "O -0.95 -1.63 -0.40", "O 1.42 -1.29 1.31", "Zr -2.32 -0.24 0.34", "O 1.85 -1.22 -1.31", "Zr 0.34 0.21 2.59", "Zr 0.84 2.52 -0.14", "O 0.02 1.77 -2.00", "O -1.41 -0.85 2.21", "O 1.83 1.40 1.55", "O 2.34 1.31 -1.08", "Zr 0.75 -2.82 -0.09", "Zr 1.20 0.27 -2.75"], "next_state_found": {"method": "HSE06", "higher_by_eV": {"HSE06": 0.05}, "net_spin_μB": 0, "structure": "One H lies between the sites, with 1 O at 0.97 Å."}}, {"method": "HSE06", "charge": 0, "stable_for_fermi_levels_eV": null, "net_spin_μB": 1, "structure": "One H lies between the sites, with 1 O at 0.98 Å. Its largest moments, in μB, are 0.36 on Zr.", "energy_eV": {"HSE06": -13.621}, "of_which_Kumagai_Oba_correction_eV": 0}, {"method": "HSE06", "charge": -1, "stable_for_fermi_levels_eV": [4.0, 5.21], "net_spin_μB": 0, "structure": "One H lies between the sites, with 2 Zr at 2.00 to 2.03 Å and 4 O at 2.15 to 2.26 Å.", "energy_eV": {"HSE06": -10.633}, "of_which_Kumagai_Oba_correction_eV": 0.058, "nearest_atoms": ["H 0.00 0.00 0.00", "Zr 0.01 1.94 -0.47", "Zr -0.44 -0.09 1.98", "O -1.81 1.05 0.50", "O 1.40 0.76 -1.47", "O -1.20 -1.67 0.71", "O 0.69 1.56 1.48", "Zr -2.20 -0.52 -0.92", "O -1.12 0.99 -2.17", "O -0.66 -1.66 -1.94", "O 1.70 -2.01 -0.25", "O 1.28 -1.19 2.35"]}], "search": {"charges_tried": [-3, -2, -1, 0, 1], "r2SCAN_relaxations_in_the_small_cell": 324, "r2SCAN_relaxations_in_the_main_cell": 22, "HSE06_relaxations": 9}, "host_crystal": {"lattice": "relaxed in r²SCAN", "primitive_cell_Å": ["5.1540 0.0000 -0.0098", "0.0000 5.2256 0.0000", "-0.8618 0.0000 5.2606"], "atoms_Å": ["Zr 0.9036 0.2201 1.5249", "Zr 3.3885 5.0055 3.7259", "Zr 3.8195 2.8328 1.0956", "Zr 0.4727 2.3927 4.1552", "O -0.1904 3.8812 2.7459", "O 4.4826 1.3444 2.5049", "O 4.0516 1.2684 5.1352", "O 0.2405 3.9572 0.1156", "O 1.6574 0.8734 3.4432", "O 2.6348 4.3522 1.8076", "O 2.2039 3.4861 4.4379", "O 2.0883 1.7394 0.8129"], "static_permittivity_in_r2SCAN_xx_yy_zz": [22.5, 21.0, 16.8], "supercells": {"small": {"atoms": 72, "nearest_image_Å": 9.6}, "main": {"atoms": 144, "nearest_image_Å": 12.5, "matrix": [[-1, -2, -1], [1, -2, 1], [-2, 1, 1]], "k_point": [0.23, -0.23, 0.208]}, "large": {"atoms": 288, "nearest_image_Å": 16}}}, "notes_on_the_results": {"notes_with_values_in_HSE06_unless_they_name_another_method": ["In HSE06 the host traps a hole by itself, 0.17 eV from the band's edge, so a further one that a defect holds no more than 0.05 eV deeper isn't counted."]}, "run_times": ["search of many r²SCAN relaxations, four at a time, in the small cell, 5 runs (73 atoms): 423 to 1,644 s each on 16 vCPUs (AMD EPYC).", "r²SCAN relaxation, in the main cell, 23 runs: 39 to 185 s each on 8 vCPUs (AMD EPYC).", "HSE06 band edges, in the primitive cell (12 atoms): 15 s on 32 vCPUs (AMD EPYC).", "r²SCAN band edges, in the primitive cell, 2 runs (12 atoms): 4 to 33 s each on 32 vCPUs (AMD EPYC).", "HSE06 relaxation, in the main cell, 10 runs: 6 to 31 s each on one H100.", "r²SCAN relaxation, in the large cell, 3 runs: 4 to 6 s each on one H100.", "PBE0 relaxation, in the main cell, 3 runs: 5 to 7 s each on one H100.", "PBE0 band edges, in the primitive cell (12 atoms): 13 s on 32 vCPUs (AMD EPYC)."]}